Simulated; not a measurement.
{"formula": "SrAu3Sb2", "space_group": "P-1", "property": "electric field gradients and quadrupole couplings", "method": {"name": "r²SCAN+rVV10", "program": "dft", "known_error": "These runs use's own PAW data, which differ from the ground state's."}, "notes": ["The gradients are for atoms at rest. Vzz is the tensor's principal value of largest size. A coupling is the size of eQVzz/h, for the isotope's tabulated quadrupole moment Q (Stone, IAEA, INDC(NDS)-0833, 2021). A site's number counts its element's sites in the structure's order.", "Spin–orbit coupling is left out, which can move the gradients at and beside Au and Sb. In our tests it moved some heavy elements' by next to nothing, and Bi's in Bi₂Se₃ by over half."], "caution": "Some of these results are doubtful; see the notes after them.", "structure": {"cell": {"a": 4.884, "b": 7.717, "c": 8.737, "alpha": 112.84, "beta": 104.41, "gamma": 93.79}, "sites": [["Sr", "2i", 0.1407, 0.1031, 0.3068], ["Au", "2i", 0.177, 0.3908, 0.0753], ["Au", "2i", 0.324, 0.5817, 0.6303], ["Au", "2i", 0.3353, 0.2659, 0.7551], ["Sb", "2i", 0.205, 0.6971, 0.3754], ["Sb", "2i", 0.3728, 0.809, 0.9759]], "relaxed_in": "r²SCAN+rVV10", "starting_structure": "a calculated one from the Alexandria database"}, "values": {"sites": {"Sr": {"Vzz_1e21_V_per_m2": -1.7, "asymmetry": 0.35, "isotope": "87Sr", "quadrupole_coupling_size_MHz": 12.5, "highest_NQR_line_MHz": 2.07}, "Au1": {"Vzz_1e21_V_per_m2": 11.2, "asymmetry": 0.92, "Vzz_axis": "at 85° to its shortest bond (to Sb)", "isotope": "197Au", "quadrupole_coupling_size_MHz": 149, "highest_NQR_line_MHz": 84.3}, "Au2": {"Vzz_1e21_V_per_m2": -19.2, "asymmetry": 0.72, "Vzz_axis": "at 24° to its shortest bond (to Sb)", "isotope": "197Au", "quadrupole_coupling_size_MHz": 254, "highest_NQR_line_MHz": 137}, "Au3": {"Vzz_1e21_V_per_m2": 21.6, "asymmetry": 0.49, "Vzz_axis": "at 89° to its shortest bond (to Sb)", "isotope": "197Au", "quadrupole_coupling_size_MHz": 286, "highest_NQR_line_MHz": 148}, "Sb1": {"Vzz_1e21_V_per_m2": -9.51, "asymmetry": 0.52, "isotope": "121Sb", "quadrupole_coupling_size_MHz": 125, "highest_NQR_line_MHz": 35.8}, "Sb2": {"Vzz_1e21_V_per_m2": 19.4, "asymmetry": 0.11, "isotope": "121Sb", "quadrupole_coupling_size_MHz": 255, "highest_NQR_line_MHz": 76.3}}}, "ground_state": {"method": "r²SCAN+rVV10", "program": "dft", "energy_above_hull_meV_per_atom": 58, "magnetic_order": "none"}, "notes_on_the_results": {"notes": ["By Löwdin's projections in the DFT code, Au1's d orbitals hold 9.72 electrons, and dxy + dx²−y² − (dxz + dyz)/2 − dz² is −0.05, with z along the axis of Vzz; Au2's d orbitals hold 9.71 electrons, and dxy + dx²−y² − (dxz + dyz)/2 − dz² is +0.06, with z along the axis of Vzz; Au3's d orbitals hold 9.69 electrons, and dxy + dx²−y² − (dxz + dyz)/2 − dz² is −0.07, with z along the axis of Vzz. These counts move charge from anions to cations, so they compare only between sites with like neighbours, and to about 0.03 electron. A positive imbalance makes Vzz more positive, but uneven p orbitals, which aren't counted, often outweigh it.", "The gradient at Au1, Au2 and Au3 is less sure than the known error says. Those of linear gold(I) were 11 to 38% too small, and those of square-planar gold(III) up to 1.9 mm/s off, most of all where the measured one is near zero.", "At Sr, Sb1 and Sb2, a coarser mesh of k-points may change the gradient by up to a quarter, or by 0.04 × 10²¹ V/m² where it is small.", "Where the asymmetry is near 1, Vzz's sign and axis say little.", "The remaining notes are on the crystal's structure and ground state.", "The crystal's relaxation moved far from the starting structure."]}, "run_times": {"this_property": ["r²SCAN+rVV10 single point with electric field gradients (12 atoms, 728 k-points): 3.4 min on 16 vCPUs (Intel Xeon).", "r²SCAN+rVV10 single point with electric field gradients on a coarser k-mesh as a check (12 atoms, 360 k-points): 75 s on 16 vCPUs (Intel Xeon).", "r²SCAN+rVV10 single point (12 atoms, 360 k-points): 46 s on 16 vCPUs (AMD EPYC).", "Together these used 87 vCPU-minutes."]}}